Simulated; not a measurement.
{"formula": "La2YScP4", "space_group": "P2/m", "property": "band gap", "method": {"name": "HSE06, without phonons or spin–orbit coupling", "program": "dft", "known_error": "In our tests HSE06 closed several narrow gaps, of up to 0.3 eV, and an optical one of 0.75 eV. A zero can also be false where the real crystal has a lower symmetry."}, "structure": {"cell": {"a": 7.088, "b": 4.101, "c": 7.096, "beta": 109.5}, "sites": [["La", "1a", 0, 0, 0], ["La", "1f", 0, 0.5, 0.5], ["Y", "1e", 0.5, 0.5, 0], ["Sc", "1g", 0.5, 0, 0.5], ["P", "2m", 0.2691, 0, 0.7499], ["P", "2n", 0.2734, 0.5, 0.2641]], "relaxed_in": "r²SCAN", "starting_structure": "a calculated one from the Alexandria database"}, "values": {"band_gap_eV": 0.0}, "ground_state": {"method": "r²SCAN", "program": "dft", "energy_above_hull_meV_per_atom": 55, "band_gap_eV": 0.0, "magnetic_order": "none"}, "notes_on_the_results": {"notes": ["The valence and conduction bands overlap, by at least 0.21 eV."]}, "run_times": {"this_property": ["HSE06 single point with band energies (8 atoms, 80 k-points, bands at 6 k-points): 19 s on 16 vCPUs (AMD EPYC)."]}}